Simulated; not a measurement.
{"formula": "V5Ru6Pd", "space_group": "Immm", "property": "Mössbauer parameters", "of": {"nucleus": "99Ru"}, "method": {"name": "r²SCAN", "program": "dft", "known_error": "In our tests its isomer shifts missed 11 measured ones by 0.06 mm/s on average, of a range of 1.9."}, "notes": ["The parameters are for atoms at rest. Velocities are for the γ ray of 89.4 keV. The coupling is eQVzz, for the excited level's tabulated quadrupole moment Q of +231 mb (Stone, IAEA, INDC(NDS)-0833, 2021). A site's number counts its element's sites in the structure's order.", "The hyperfine field rests on the calculated magnetic order, leaves out its orbital and dipolar parts, which can be as large, and isn't given as a value. In our tests on two oxides, with parallel spins, it was 0.9 and 2.9 times the measured one.", "The isomer shift is against Ru metal, from the density at the nucleus by a straight line that is fitted to the measured shifts of 11 sites. Four of those are complex ions, which we calculated in salts of our own choice. We haven't compared this nucleus's calculated couplings with measured ones.", "The gradients are those of the magnetic state, whose order, uneven filling of the orbitals or slight distortion can give a site a gradient or an asymmetry that the structure's symmetry forbids.", "The remaining notes are on the crystal's structure and ground state.", "r²SCAN can give a metal moments that are too large, or that the real one lacks, and can choose the wrong order."], "values": {"sites": {"Ru1": {"isomer_shift_mm_per_s": 0.0, "quadrupole_coupling_mm_per_s": 0.37, "Vzz_1e21_V_per_m2": 4.83, "asymmetry": 0.02, "Vzz_axis": "along c", "contact_hyperfine_field_T": null}, "Ru2": {"isomer_shift_mm_per_s": 0.02, "quadrupole_coupling_mm_per_s": 0.22, "Vzz_1e21_V_per_m2": 2.8, "asymmetry": 0.7, "Vzz_axis": "at 33° to its shortest bond (to V)", "contact_hyperfine_field_T": null}}, "mean_isomer_shift_mm_per_s": 0.01}, "structure": {"cell": {"a": 4.174, "b": 6.287, "c": 12.404}, "sites": [["V", "2a", 0, 0, 0], ["V", "4i", 0, 0, 0.351], ["V", "4j", 0.5, 0, 0.1768], ["Ru", "4h", 0, 0.2784, 0.5], ["Ru", "8l", 0, 0.2315, 0.1715], ["Pd", "2d", 0.5, 0, 0.5]], "relaxed_in": "r²SCAN", "starting_structure": "a calculated one from the Alexandria database"}, "ground_state": {"method": "r²SCAN", "program": "dft", "energy_above_hull_meV_per_atom": 61, "magnetic_order": "ferromagnetic"}, "notes_on_the_results": {"notes": ["At Ru1 the calculation gives a contact hyperfine field of +0.6 T, counted as positive along the crystal's net spin moment.", "At Ru2 the calculation gives a contact hyperfine field of −1.7 T, counted as positive along the crystal's net spin moment.", "By Löwdin's projections, Ru1's d orbitals hold 7.37 electrons, and dxy + dx²−y² − (dxz + dyz)/2 − dz² is +0.06, with z along the axis of Vzz; Ru2's d orbitals hold 7.34 electrons, and dxy + dx²−y² − (dxz + dyz)/2 − dz² is 0.00, with z along the axis of Vzz. These counts move charge from anions to cations, so they compare only between sites with like neighbours, and to about 0.03 electron. A positive imbalance makes Vzz more positive, but uneven p orbitals, which aren't counted, often outweigh it."]}, "run_times": {"this_property": ["r²SCAN single point with electric field gradients, 2 runs (12 atoms, spin-polarised): 48 s (540 k-points) and 80 s (1,125 k-points) on 16 vCPUs (AMD EPYC).", "r²SCAN single point (12 atoms, 540 k-points, spin-polarised): 51 s on 16 vCPUs (AMD EPYC).", "Together these used 48 vCPU-minutes."]}}